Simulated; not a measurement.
{"formula": "C", "crystal": "diamond", "space_group": "Fd-3m", "property": "how much a point defect lowers the lattice thermal conductivity", "of": {"defect": "Y on C's site", "site": "8a (0.125, 0.125, 0.125)", "charge": 1, "unpaired_electrons": 0, "guest's_distance_from_that_site_in_r²SCAN_Å": 0.27, "masses_amu": {"Y": 88.9, "C": 12.0}, "1e20_per_cm3_as_percent_of_the_atoms": 0.056}, "series": ["Defects on C's site in diamond, at a charge of +1, as scatterers of heat", "Y on C's site in diamond, at each charge, as a scatterer of heat", "Y on C's site in different crystals, at a charge of +1, as a scatterer of heat"], "method": {"programs": "VASP 6.6.1 for the forces, phono3py 4.13 for three-phonon scattering and the Boltzmann equation, FourPhonon 1.3 for four-phonon scattering, and our own scripts for the sum over the three lowest branches, isotope scattering (by Tamura's formula), relaxations, force constants and T-matrix", "steps": ["The defect's spin and starting structure were taken from a separate search of ours in VASP, among several structures. By that search's energies in r²SCAN, set against HSE06's band edges, this is its stable charge for Fermi levels from 0.51 to 1.16 eV above the valence-band top, in a gap of 5.3 eV.", "It was relaxed in r²SCAN in supercells of 64 and 216 sites, and from r²SCAN's structure in HSE06 and in PBEsol in 64, each at that method's own lattice constants, in a uniform background charge. Since one k-point can distort a defect in the small supercell, r²SCAN relaxed it there with 4 symmetric ones, and the force that one alone then leaves was taken out of the other two methods' relaxations. Its distances and stretching constants are given for the large supercell in r²SCAN, and for the small one in the other two.", "In each of those, force constants were calculated for the guest and its first neighbours, and for any far-moved or spin-bearing atoms and their neighbours, by moves of ±0.02 Å, with symmetry used for equivalent atoms. HSE06 and PBEsol take the change from the small supercell to the large one from r²SCAN. Further out, to about 7 Å, the change in the force constants comes from the defect's strain and the pure crystal's third-order constants.", "Each phonon's rate of scattering is the T-matrix's, which holds to all orders for one defect in an endless crystal (after Mingo and others, 2010). It's averaged over the defect's orientations, multiplied by the concentration, and added to the phonon's other rates. A rate that is given for a frequency is a weighted mean over the phonons within about 12% of it, each scaled to it as the fourth power (or within about 20% and as the square, for the pure crystal's). So near a sharp resonance it can be far from the rate at that very frequency. Mass and bonds interfere, so their separate parts don't add up to the whole. A resonance here is a frequency at which one scattering channel's phase shift rises through an odd multiple of π/2, where that channel scatters as strongly as it can. It may be sharp or very broad, and is counted only if the shift goes on by at least 0.1π before it falls back. The shifts are found with the crystal's spectrum smoothed over about 0.2% of its highest frequency, so a resonance that needs a sharper feature of that spectrum, such as a flat band's edge, isn't counted. In 200 tests on coarser grids of frequencies and wavevectors, 96% gave the same result within 3%. In the others the lowest resonance moved by up to 60%, or was found on only one grid.", "The pure crystal was relaxed in each method, at 0 K and with no thermal expansion. HSE06's was relaxed in r²SCAN with the hybrid's change in the forces and stress added, as found in a supercell of 64 atoms.", "Its harmonic force constants come from moving each atom by ±0.02 Å, in r²SCAN in a supercell of 216 atoms. HSE06's and PBEsol's are those, plus the method's own difference from r²SCAN in 64 atoms. Each supercell has one k-point, away from Γ, and a cutoff of 420 eV.", "Its third- and fourth-order constants were fitted to the forces in small, randomly shaken supercells, in r²SCAN and in PBEsol. HSE06 has no fit of its own. It takes r²SCAN's, with the third order multiplied by 1.06, the ratio of the two methods' cubic forces in one shaken supercell.", "The conductivity is the lattice's alone, with three-phonon, four-phonon and natural isotope scattering, and is a mean over directions unless one is named. Relaxation times were summed over a mesh of 29,791 wavevectors, except in the three lowest branches, which our own script summed over 6,000 distinct ones that crowd towards Γ. There the three- and four-phonon rates are interpolated, with the three-phonon ones near Γ calculated on meshes two and four times as fine. For longer waves than were calculated, both are taken to fall as the square of the frequency. What the full solution of the Boltzmann equation adds to the relaxation times' result was taken from a mesh of 9,261 wavevectors, and the tunnelling between branches was added."], "known_error": "This method missed our pass mark against measurements at 300 K. For 11 impurities that give few free carriers, r²SCAN's added thermal resistivity is typically off by a factor of 1.6, either way, where the mark was 1.5. The worst three are off by 2.5 to 3, and the conductivity itself typically by 22%. Of 21 pairs of their samples that differ clearly, 15 are in the right order. A twelfth impurity gave no result. It's much worse for dopants that give free carriers. For five in Si, 3C-SiC and GaN, the measured added resistivity is typically four times r²SCAN's, and can be far more, probably because the carriers' own scattering is left out. So these values aren't those of a crystal with that many free carriers. The change in the force constants is cut off beyond the nearest atoms, in every method alike. Against r²SCAN's own forces for a frozen sound wave, on ten dopants, that put the bonds' part of the scattering off by about 10% in the middle of the acoustic band, and by a typical factor of 1.5 (2.7 at worst) at the lowest frequencies tested, either way. Against published calculations of 12 defects, r²SCAN's added resistivity is within 40% for nine. For three shallow dopants it's about two to four times smaller than theirs, which we haven't explained."}, "results": {"r²SCAN": {"mean_conductivity_at_300_K_without_free_carriers_W_per_m_K": {"pure": 2250, "1e17 per cm³": 2220, "1e18 per cm³": 2050, "1e19 per cm³": 1300, "1e20 per cm³": 376, "1e21 per cm³": 73.7}, "defects_per_cm3_that_lower_it_by": {"a tenth": 1.2e+18, "half": 1.4e+19}, "with_1e20_defects_per_cm3": {"fall_at_300_K_percent": 83, "added_thermal_resistivity_at_300_K_m_K_per_kW": 2.2, "conductivity_at_300_K_with_part_of_the_scattering_W_per_m_K": {"the change of mass alone": 541, "the change of the bonds alone": 445}, "other_conductivities_W_per_m_K": {"at 200 K": {"pure": 4770, "with_defects": 421}, "at 400 K": {"pure": 1540, "with_defects": 363}, "at 600 K": {"pure": 964, "with_defects": 335}, "with boundaries that limit free paths to 20 nm, at 300 K": {"pure": 77.9, "with_defects": 58.0}, "with boundaries that limit free paths to 100 nm, at 300 K": {"pure": 314, "with_defects": 143}, "with boundaries that limit free paths to 1000 nm, at 300 K": {"pure": 1220, "with_defects": 253}}, "below_which_half_of_the_heat_is_carried_by_relaxation_times_at_300_K": {"frequency_THz": {"pure": 14}, "free_path_nm": {"pure": 500}}, "mean_scattering_rates_of_phonons_at_300_K_per_ns": {"4 THz": {"by_their_mass_alone": 2.7, "in_the_pure_crystal": 4.3}, "6 THz": {"by_their_mass_alone": 29, "in_the_pure_crystal": 8.7}, "8 THz": {"by_their_mass_alone": 410, "in_the_pure_crystal": 13}, "12 THz": {"in_the_pure_crystal": 19}, "16 THz": {"by_their_mass_alone": 67}, "24 THz": {"by_their_mass_alone": 76, "in_the_pure_crystal": 40}}}, "lowest_resonance": {"frequency_THz": 1.8}, "the_guest's_neighbours": [{"to": "1 C", "distance_Å": 1.91, "stretching_constant_eV_per_Å2": 24.8}, {"to": "2 C", "distance_Å": 1.99, "stretching_constant_eV_per_Å2": 25.6}, {"to": "1 C", "distance_Å": 2.01, "stretching_constant_eV_per_Å2": 24.9}], "C's_neighbours_in_the_pure_crystal": [{"to": "4 C", "distance_Å": 1.54, "stretching_constant_eV_per_Å2": 13.8}], "principal_stiffnesses_against_moving_that_atom_alone_eV_per_Å2": {"Y": [21.1, 22.3, 61.7], "C in the pure crystal": [46.2, 46.2, 46.2]}}, "HSE06": {"no_result": "In r²SCAN the defect relaxed to different structures in the two supercells, with an atom 0.35 Å apart, so the small supercell's force constants in HSE06 can't be corrected for its size."}, "PBEsol": {"no_result": "In r²SCAN the defect relaxed to different structures in the two supercells, with an atom 0.35 Å apart, so the small supercell's force constants in PBEsol can't be corrected for its size."}}, "structure": {"host": {"cell_in_Å": {"r²SCAN": {"a": 3.561}, "HSE06": {"a": 3.543}, "PBEsol": {"a": 3.555}}, "sites_in_r²SCAN": [["C", "8a", 0.125, 0.125, 0.125]], "origin_choice": 2, "starting_structure": "a measured one from the Crystallography Open Database"}, "the_guest's_place_in_r²SCAN_as_fractions_of_the_cell": [0.09, 0.078, 0.077], "nearby_atoms_in_r²SCAN_in_Å_from_the_guest_with_x_along_a_and_y_in_the_plane_of_a_and_b": [["Y", 0.0, 0.0, 0.0], ["C", -1.14, -1.08, -1.08], ["C", 1.25, -0.85, 1.3], ["C", 1.25, 1.3, -0.85], ["C", -0.89, 1.28, 1.28], ["C", 0.06, -1.7, -1.7], ["C", -1.75, -1.7, 0.12], ["C", -1.75, 0.12, -1.7], ["C", 1.94, 0.2, -1.62], ["C", 1.94, -1.62, 0.2], ["C", 0.15, 1.98, -1.62], ["C", 0.15, -1.62, 1.98], ["C", -1.67, 0.2, 1.98], ["C", -1.67, 1.98, 0.2]]}, "notes": {"on all the methods": ["These values are for this defect alone, spread at random, with no clusters or precipitates. The higher concentrations may be far more than the crystal can dissolve.", "A charged defect comes with free carriers or with other defects that balance its charge, and their own scattering is left out, as is any heat that carriers conduct. For a shallow dopant, the free carriers can scatter more than the dopant does.", "Spin–orbit coupling is left out.", "In r²SCAN, the added resistivity at 1e20 per cm³ changes by 0.68% without the finest mesh of wavevectors, by relaxation times.", "The pure crystal's own force constants and scattering rates were calculated once beforehand, in 65 core-hours, which the runs below leave out.", "VASP prints its BRMIX warning once in a charged cell's first, rough run, since that starts from neutral atoms' density. That one is harmless."], "on r²SCAN": ["One distortion of the atoms around the defect is nearly unstable, with 2.7% of its stiffness in the pure crystal. Small errors in the force constants then matter much, so these values are rough.", "So only the large supercell's force constants are used."]}, "run_times": ["r²SCAN relaxation in VASP (64 atoms): 335 s on 32 vCPUs (AMD EPYC).", "r²SCAN relaxation in VASP, 3 runs (64 to 216 atoms): 48 to 1,627 s each on 16 vCPUs (AMD EPYC).", "r²SCAN force constants in VASP, 7 runs (64 to 216 atoms): 779 to 2,260 s each on 16 vCPUs (AMD EPYC, Intel Xeon).", "the change in the force constants, and the supercell's stability, 7 runs: 1 to 3 s each on 4 vCPUs (AMD EPYC).", "the T-matrix, and the Boltzmann equation in phono3py: 263 s on 16 vCPUs (AMD EPYC).", "the scattering's phase shifts, for any resonances: 79 s on 16 vCPUs (Intel Xeon).", "HSE06 relaxation in VASP, 2 runs (64 atoms): 249 to 440 s each on 16 vCPUs (AMD EPYC).", "HSE06 force constants in VASP, 2 runs (64 atoms): 1,630 to 2,567 s each on 16 vCPUs (AMD EPYC, Intel Xeon).", "PBEsol relaxation in VASP, 2 runs (64 atoms): 65 to 89 s each on 16 vCPUs (AMD EPYC, Intel Xeon).", "PBEsol force constants in VASP, 2 runs (64 atoms): 267 to 404 s each on 16 vCPUs (AMD EPYC)."]}